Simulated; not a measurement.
{"formula": "SnNb2O6", "space_group": "R3", "property": "Seebeck coefficient against doping and temperature", "of": {"carriers": "holes"}, "method": {"name": "Boltzmann equation at a constant relaxation time, on HSE06's bands with spin–orbit coupling, as our own script fitted them to its levels and r²SCAN's", "program": "The DFT code and BoltzTraP2 26.3.1", "known_error": "In our only tests with gaps over 1 eV in r²SCAN, on three oxides and TiCoSb, whose gaps reach 2.2 eV, it fell short of all 14 measured coefficients, typically by a third."}, "notes": ["BoltzTraP2 interpolated the bands from 40 k-points that symmetry leaves distinct, and misses further points near the edges by about 1 meV.", "Each mass is that of one parabolic band with as many holes and the same conductivity or Seebeck coefficient.", "While one sign of carrier conducts, the coefficient depends on how the relaxation time changes with energy, and not on its length. The second set of values has scattering in proportion to the density of states, which in doped crystals missed measurements by more, nearly always falling short, and sometimes had the wrong sign.", "The highest power factor is sought among the dopings of 10¹⁷ to 10²¹ per cm³ that give the coefficient the carriers' own sign, and leave the Fermi level within 0.5 eV of the gap.", "Doping only moves the Fermi level in the static crystal's bands, which is crude at 10²¹ per cm³. Phonon drag and polarons are left out, and whether the crystal can be so doped or so heated isn't calculated.", "The remaining notes are on the crystal's structure and ground state.", "The gap in r²SCAN is typically 20 to 30% too narrow, by our tests."], "caution": "Some of these results are doubtful; see the notes after them.", "structure": {"cell": {"a": 10.56, "c": 11.664}, "sites": [["Sn", "3a", 0, 0, 0], ["Sn", "3a", 0, 0, 0.2713], ["Sn", "3a", 0, 0, 0.6055], ["Nb", "9b", 0.0043, 0.6559, 0.8281], ["Nb", "9b", 0.0184, 0.3386, 0.1247], ["O", "9b", 0.021, 0.5101, 0.4444], ["O", "9b", 0.0517, 0.3803, 0.9737], ["O", "9b", 0.0519, 0.676, 0.9789], ["O", "9b", 0.0891, 0.1781, 0.1266], ["O", "9b", 0.1793, 0.3599, 0.5034], ["O", "9b", 0.1987, 0.0998, 0.5029]], "relaxed_in": "r²SCAN", "starting_structure": "a guess, made by putting other elements into another crystal's structure, and relaxing or resizing it with learned potentials"}, "values": {"net_doping_per_cm3": [1e+18, 1e+19, 1e+20, 1e+21], "seebeck_coefficient_microvolt_per_K": {"300 K": [728, 529, 332, 130], "600 K": [749, 551, 351, 141], "900 K": [755, 557, 357, 147]}, "seebeck_coefficient_with_scattering_by_density_of_states_microvolt_per_K": {"300 K": [689, 491, 300, 134], "600 K": [748, 550, 352, 148], "900 K": [761, 563, 364, 157]}, "seebeck_coefficient_by_axis_microvolt_per_K": {"a": {"300 K": [691, 493, 296, 109], "600 K": [738, 540, 341, 137], "900 K": [756, 558, 359, 154]}, "c": {"300 K": [732, 533, 335, 132], "600 K": [750, 552, 352, 141], "900 K": [755, 557, 357, 146]}}, "conductivity_over_relaxation_time_1e18_per_ohm_m_s": {"300 K": [0.0086, 0.086, 0.85, 8.0], "600 K": [0.0067, 0.067, 0.67, 6.0], "900 K": [0.0053, 0.053, 0.52, 4.6]}, "conductivity_over_relaxation_time_by_axis_1e18_per_ohm_m_s": {"a": {"300 K": [0.0012, 0.012, 0.11, 0.87], "600 K": [0.00077, 0.0077, 0.075, 0.64], "900 K": [0.00059, 0.0059, 0.058, 0.51]}, "c": {"300 K": [0.023, 0.23, 2.3, 22], "600 K": [0.019, 0.19, 1.9, 17], "900 K": [0.015, 0.15, 1.4, 13]}}, "fermi_level_below_the_valence_band_top_eV": {"300 K": [-0.15, -0.09, -0.03, 0.04], "600 K": [-0.36, -0.24, -0.12, 0.02], "900 K": [-0.58, -0.4, -0.22, -0.02]}, "conductivity_mass_in_electron_masses": {"300 K": [3.3, 3.3, 3.3, 3.5], "600 K": [4.2, 4.2, 4.2, 4.7], "900 K": [5.3, 5.3, 5.4, 6.1]}, "seebeck_mass_in_electron_masses": {"300 K": [6.1, 6.1, 6.1, 5.0], "600 K": [3.6, 3.6, 3.5, 2.8], "900 K": [2.5, 2.5, 2.5, 2.0]}, "highest_power_factor_over_relaxation_time_1e10_W_per_m_K2_s": {"300 K": 16, "600 K": 14, "900 K": 11}, "doping_at_that_power_factor_per_cm3": {"300 K": 6e+20, "600 K": 5e+20, "900 K": 6e+20}, "seebeck_coefficient_at_that_power_factor_microvolt_per_K": {"300 K": 183, "600 K": 200, "900 K": 202}, "gap_of_these_bands_eV": 3.21}, "ground_state": {"method": "r²SCAN", "program": "dft", "energy_above_hull_meV_per_atom": 29, "magnetic_order": "none"}, "notes_on_the_results": {"notes": ["The bands are r²SCAN's, corrected by a fit to HSE06's own levels at 36 k-points. Near the edges the fit misses a point that is left out of it by about 2 meV, on average.", "The bands have a gap of 3.21 eV, against a gap of 2.51 eV in r²SCAN with spin–orbit coupling.", "Within 0.3 eV of their top, the valence bands have maxima at the zone-boundary point k = (0, 1, 0.5) (one valley) and at Γ (one valley, 0.27 eV lower). Here k is in the reciprocal axes of the conventional cell. Valleys with a barrier of under 15 meV between them count as one.", "The values without an axis are for grains of all orientations side by side. It can conduct under 5% as well in the plane of a and b as it does at best, so the coefficient there is of little use.", "The remaining notes are on the crystal's structure and ground state.", "The crystal lies 29 meV per atom above another structure of this formula, a measured one (COD 9004194) in space group C2/c."]}, "run_times": {"this_property": ["r²SCAN+SOC single point with band energies, 4 runs (27 atoms, 32 k-points): from 24 s (bands at 6 k-points) to 1.9 min (bands at 66 k-points) on 16 vCPUs, summing to 3.9 min.", "Gaussian-process model of a hybrid's correction to the bands, 3 runs: 1 to 2 s each on 4 vCPUs (AMD EPYC), summing to 4 s.", "HSE06+SOC single point with band energies, 5 runs (27 atoms, 3×3×3 k-mesh, bands at 6 k-points, light settings): 6.7 to 14 min each on 16 vCPUs (Intel Xeon), summing to 53 min.", "BoltzTraP2, band interpolation and Boltzmann transport (27 atoms, 22 bands, 40 irreducible k-points): 4 s on 4 vCPUs (AMD EPYC).", "BoltzTraP2, band interpolation and search for valleys (27 atoms, 22 bands, 40 irreducible k-points): 2 s on 4 vCPUs (AMD EPYC).", "Together these used 15 vCPU-hours."]}}